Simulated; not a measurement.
{"formula": "Rb2PdI2Br4", "space_group": "I4/mmm", "property": "orbital make-up of the electronic states", "method": {"name": "r²SCAN+rVV10, with Löwdin's projections of the states", "program": "our DFT code", "known_error": "In our tests on 61 crystals, our DFT code and VASP agreed within 0.05 eV on a centre and 1 point on a share nine times in ten, but another choice of orbitals often changes a share by 10 to 60% of itself, and typically moves a centre by 0.1 eV, or by 0.3 for an early metal's d and 0.7 for a metal's p."}, "notes": ["Our DFT code projects the states on free atoms' orbitals, made orthogonal by Löwdin's method, and our own script averages over energy, so counts and shares are approximate.", "A shell's centre is the mean energy of the middle 80% of its filled states, over all its element's atoms, and its marks are the means around their 10% and 90% points. Its count includes its share of the bonds, so a formally empty shell has one too.", "Energies are from the valence-band top, and states are counted down to −12 eV, or −17 for Rb 4p, I 5p and Br 4p. A shell may have gaps between its marks, so its centre is a mean and needn't be a level. Weight in a distant band can pull a mark far out, and the centre too.", "The shares of the highest filled and the lowest empty state are means over any states that are degenerate with them. Those within 0.3 eV can differ, since a flatter band nearby can outweigh that state.", "The rest of the states lies in shells that aren't named, such as most elements' outer s, or in no orbital, as between the atoms. Most metals' empty p shells aren't projected on, so their neighbours' counts and shares take in part of that weight.", "These states are calculated without spin–orbit coupling, which would split Br 4p, I 5p and Rb 4p.", "The remaining notes are on the crystal's structure and ground state.", "With spin–orbit coupling a gap in r²SCAN+rVV10 is usually too narrow, so it needn't be nearer the real one than the gap without."], "caution": "The crystal's structure or ground state is in some doubt; see the notes after the results.", "structure": {"cell": {"a": 8.266, "c": 8.796}, "sites": [["Rb", "4d", 0, 0.5, 0.25], ["Pd", "2a", 0, 0, 0], ["I", "4e", 0, 0, 0.3364], ["Br", "8h", 0.2101, 0.2101, 0]], "relaxed_in": "r²SCAN+rVV10", "starting_structure": "a measured one from the Crystallography Open Database"}, "values": {"filled_shells": {"Rb 4p": {"electrons_per_atom": 6.0, "centre_eV": -10.18, "lower_mark_eV": -10.3, "upper_mark_eV": -10.1}, "Pd 4d": {"electrons_per_atom": 8.8, "centre_eV": -2.73, "lower_mark_eV": -4.4, "upper_mark_eV": -0.9}, "I 5p": {"electrons_per_atom": 5.1, "centre_eV": -1.79, "lower_mark_eV": -4.4, "upper_mark_eV": -0.3}, "Br 4p": {"electrons_per_atom": 5.5, "centre_eV": -2.13, "lower_mark_eV": -4.2, "upper_mark_eV": -0.8}}, "shares_within_0.3_eV_of_the_valence_band_top_percent": {"I 5p": 63, "Br 4p": 30, "Pd 4d": 6, "the rest": 1}, "shares_within_0.3_eV_of_the_conduction_band_bottom_percent": {"I 5p": 80, "Br 4p": 11, "Pd 4d": 3, "the rest": 6}, "shares_of_the_highest_filled_state_percent": {"I 5p": 67, "Br 4p": 32, "Pd 4d": 1}, "shares_of_the_lowest_empty_state_percent": {"I 5p": 87, "Br 4p": 6, "the rest": 7}}, "ground_state": {"method": "r²SCAN+rVV10", "program": "our DFT code", "energy_above_hull_meV_per_atom": 7, "magnetic_order": "none"}, "notes_on_the_results": {"notes": ["The highest energy at which Rb 4p holds most of the states is −10.12 eV, and the next band begins 5.15 eV above that.", "The remaining notes are on the crystal's structure and ground state.", "Its volume ends 6% smaller than in the measured structure from which it began, which is beyond the usual error.", "In r²SCAN+rVV10, a gap as narrow as this crystal's is often half the real one, or less."]}, "run_times": {"this_property": ["Our DFT code, r²SCAN+rVV10 single point with density of states (9 atoms, 5×5×5 k-mesh, 10×10×10 k-mesh for the density of states): 15 s on 16 vCPUs (AMD EPYC)."]}}